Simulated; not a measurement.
{"formula": "SnSe2", "space_group": "Fd-3m", "property": "lattice thermal conductivity", "of": {"temperature_K": 600}, "method": {"name": "the phonons' Boltzmann equation with three-phonon, four-phonon and isotope scattering, and wave-like tunnelling between branches, on forces from r²SCAN+rVV10", "program": "The DFT code, phono3py 4.13 and FourPhonon 1.3, with our own scripts for the force constants", "known_error": "In our test of r²SCAN near 300 K on 44 crystals that are bonded in three dimensions, it lay typically 13% above single crystals' measured values and 50% above polycrystals', and one in ten was off by a factor of 2."}, "notes": ["The conductivity is a mean over directions, for the perfect lattice as it is at 0 K, whether or not that survives to this temperature.", "The force constants were fitted to the forces in 48 randomly displaced supercells, with Born charges found by perturbation theory with r²SCAN.", "The strongest bonds set the cubic forces' share, which says little of a loosely held atom.", "The carriers' medians are weighted by the heat that each mode carries, and that of the free path needn't be the product of the other two. These medians follow whichever modes still carry the heat, so more scattering can raise them.", "Branches are counted from the lowest at each wavevector.", "The phonons' mesh has 729 wavevectors, and a listed mode's share of the heat is that of all its equivalent wavevectors together. The modes nearest Γ also stand for the longer waves that the mesh misses, so their shares, and those of the lowest frequencies, depend on the mesh.", "Tunnelling between branches is in the conductivity, and is left out of the shares of the heat and of the medians.", "Wavevectors q are in the reciprocal axes of the conventional cell.", "The values leave out spin–orbit coupling."], "caution": "The crystal's structure or ground state is in some doubt; see the notes after the results.", "structure": {"origin_choice": 2, "cell": {"a": 10.843}, "sites": [["Sn", "16c", 0, 0, 0], ["Se", "32e", 0.2501, 0.2501, 0.2501]], "relaxed_in": "r²SCAN+rVV10", "starting_structure": "a guess, made by putting other elements into another crystal's structure, and relaxing or resizing it with learned potentials"}, "values": {"conductivity_W_per_m_K": 2.0, "isotopically_pure_conductivity_W_per_m_K": 2.1, "conductivity_in_100_nm_grains_W_per_m_K": 1.5, "frequency_below_which_heat_is_carried_in_100_nm_grains_cm-1": {"50%": 41, "90%": 134}, "percent_of_heat_by_the_lowest_three_branches_in_100_nm_grains": 68, "lattice_thermal_diffusivity_mm2_per_s": 1.3, "isochoric_heat_capacity_MJ_per_m3_K": 1.54, "heat_carriers": {"median_free_path_nm": 30, "median_speed_km_per_s": 1.8, "median_lifetime_ps": 16, "percent_of_heat_capacity_that_carries_half_the_heat": 0.85}, "frequency_below_which_heat_is_carried_cm-1": {"50%": 33, "90%": 118}, "percent_of_heat_by_frequency_cm-1": {"0 to 20": 15, "20 to 40": 47, "40 to 60": 22, "60 to 80": 4, "80 to 100": 0, "100 to 120": 2, "120 to 140": 4, "140 to 160": 2, "over 160": 3}, "percent_of_heat_by_branch": {"1": 21, "2": 31, "3": 25, "4": 4, "5": 3, "6": 3, "7 to 36": 13}, "modes_that_carry_the_most_heat": [{"branch": 3, "at": "q = (1/9, 1/9, 1/9)", "equivalent_wavevectors": 8, "frequency_cm-1": 22, "speed_km_per_s": 3.7, "lifetime_ps": 47, "percent_of_heat": 9.0}, {"branch": 3, "at": "q = (2/9, 0, 0)", "equivalent_wavevectors": 6, "frequency_cm-1": 22, "speed_km_per_s": 3.2, "lifetime_ps": 42, "percent_of_heat": 4.3}, {"branch": 2, "at": "q = (1/9, 1/9, 1/9)", "equivalent_wavevectors": 8, "frequency_cm-1": 11, "speed_km_per_s": 1.8, "lifetime_ps": 91, "percent_of_heat": 4.1}, {"branch": 1, "at": "q = (1/9, 1/9, 1/9)", "equivalent_wavevectors": 8, "frequency_cm-1": 11, "speed_km_per_s": 1.8, "lifetime_ps": 91, "percent_of_heat": 4.1}, {"branch": 3, "at": "q = (1/3, 1/9, 1/9)", "equivalent_wavevectors": 24, "frequency_cm-1": 38, "speed_km_per_s": 2.8, "lifetime_ps": 16, "percent_of_heat": 3.7}, {"branch": 1, "at": "q = (1/3, 1/9, 1/9)", "equivalent_wavevectors": 24, "frequency_cm-1": 23, "speed_km_per_s": 2.1, "lifetime_ps": 23, "percent_of_heat": 3.2}, {"branch": 2, "at": "q = (2/9, 2/9, 0)", "equivalent_wavevectors": 12, "frequency_cm-1": 22, "speed_km_per_s": 2.2, "lifetime_ps": 34, "percent_of_heat": 3.0}, {"branch": 3, "at": "q = (2/9, 2/9, 0)", "equivalent_wavevectors": 12, "frequency_cm-1": 33, "speed_km_per_s": 2.9, "lifetime_ps": 20, "percent_of_heat": 2.8}], "heat_capacity_weighted_anharmonic_linewidth_percent_of_frequency": 3.4, "cubic_forces_at_classical_thermal_displacements_percent_of_harmonic": 25, "four_phonon_percent_of_heat_carrying_phonons_scattering": 9, "tunnelling_percent_of_conductivity": 12}, "ground_state": {"method": "r²SCAN+rVV10", "program": "dft", "energy_above_hull_meV_per_atom": 6, "magnetic_order": "none"}, "notes_on_the_results": {"notes": ["The conductivity would be 9% higher without four-phonon scattering, and unchanged in the relaxation-time approximation.", "Our own correction for the longest sound waves, which phono3py's mesh samples poorly, gives 12% of the conductivity.", "The grains' walls are taken to scatter every phonon. The conductivity in grains includes 0.24 W/(m K) of tunnelling, which was calculated again with the walls' scattering added to the modes' widths.", "Tunnelling isn't calculated again for the mean values without four-phonon scattering and with one isotope of each element, but is held at 0.24 W/(m K).", "By the fitted force constants, the lowest optical mode at Γ is 49 cm⁻¹, with 58% of its kinetic energy on Sn and 42% on Se; and the lowest mode of the waves that double the cell, at L, is 32 cm⁻¹, moving the atoms mostly across the wavevector, with 53% of its kinetic energy on Se and 47% on Sn. Under 40 cm⁻¹ the fit can be off by tens of cm⁻¹, and can hide a weak instability. A mode can be low because its atoms are heavy, so these shares needn't show which atom is held most loosely.", "A separate calculation of its harmonic spectrum, by frozen waves, found no imaginary mode at its own wavevectors.", "The remaining notes are on the crystal's structure and ground state.", "The crystal lies 6 meV per atom above another structure of this formula, a measured one (COD 1548807) in space group P-3m1.", "At its size, the gap in r²SCAN+rVV10 is typically 20 to 40% too narrow, by our tests, and can be under half the real one."]}, "run_times": {"this_property": ["Drawing of randomly displaced supercells: 1 s on 4 vCPUs (AMD EPYC).", "r²SCAN+rVV10 single point, 52 runs: from 10 s (36 atoms, 9 k-points) to 37 s (60 atoms, 9 k-points) on 16 vCPUs, summing to 21 min.", "r²SCAN DFPT permittivity and Born charges with their ground state (12 atoms, 5×5×5 k-mesh, further k-points of its own for the field's response): 27 s on 16 vCPUs (AMD EPYC).", "phono3py and FourPhonon, phonon Boltzmann transport with three-phonon scattering and randomly sampled four-phonon processes, after a fit of force constants to given forces (12 atoms, 729 three-phonon q-points): 64 s on 16 vCPUs (Intel Xeon).", "Together these used 6.0 vCPU-hours."]}}